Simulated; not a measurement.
{"formula": "WS2", "space_group": "P-6m2", "property": "one free layer's structure and bands, and the energy to peel it off the crystal", "method": {"name": "r²SCAN+rVV10, with HSE06 for the gap that is marked so", "program": "dft", "known_error": "In our tests its exfoliation energies lay within the wide scatter of measurements for three crystals and 35% under the one measurement for a fourth, the gaps of 11 monolayers were on average a fifth narrower than tunnelling spectra give on a substrate (which itself narrows them), and the ionisation energies of three dichalcogenides were within 0.15 eV of the usual values on a substrate, so that with the narrow gaps their affinities came out 0.4 to 0.6 eV too large, while wide-gap BN's ionisation energy was 1.5 eV too small. Those tests were all without HSE06."}, "notes": ["The layer's other figures leave out spin–orbit coupling.", "The shortest contact between the crystal's layers is S–S.", "The layer was relaxed with about 14 Å of vacuum between its images, keeping its symmetry, and wasn't tested for distortions or unstable vibrations. Its cell is converged to about 0.3% by its stress, with any steps made between relaxations in fixed cells.", "The space group and the ground state are the bulk crystal's, as are the sizes of the errors in the later notes, though their warnings about the method hold for the layer too.", "The remaining notes are on the crystal's structure and ground state.", "The gap in r²SCAN+rVV10 is typically 20 to 30% too narrow, by our tests.", "With spin–orbit coupling a gap in r²SCAN+rVV10 is usually too narrow, so it needn't be nearer the real one than the gap without."], "caution": "Some of these results are doubtful; see the notes after them.", "values": {"exfoliation_energy_meV_per_Å2": 14.4, "exfoliation_energy_meV_per_atom": 42, "exfoliation_energy_from_a_better_stacking_meV_per_Å2": 22.4, "layer_band_gap_eV": 1.98, "layer_gap_is_direct": true, "layer_valence_top_at": "K", "layer_conduction_bottom_at": "K", "layer_band_gap_hse06_eV": 2.34, "layer_band_gap_with_spin_orbit_eV": 1.72, "layer_ionisation_energy_eV": 5.95, "layer_electron_affinity_eV": 3.97, "layer_magnetic_order": "none", "layer_thickness_between_outermost_nuclei_Å": 3.13, "layer_strain_when_freed_percent": 0.0, "layer_spacing_in_the_crystal_Å": 6.83, "shortest_contact_between_layers_Å": 3.71}, "structure": {"free_layer": {"layer_group_in_its_standard_setting": "p-6m2", "cell": {"a": 3.168, "b": 3.168, "gamma": 120.0}, "columns": ["element", "x", "y", "height_Å"], "atoms": [["W", 0.0, 0.0, 0.0], ["S", 0.6667, 0.3333, -1.563], ["S", 0.6667, 0.3333, 1.563]], "relaxed_in": "r²SCAN+rVV10"}, "bulk_crystal": {"cell": {"a": 3.168, "c": 6.833}, "sites": [["W", "1a", 0, 0, 0], ["S", "2h", "1/3", "2/3", 0.2288]], "relaxed_in": "r²SCAN+rVV10", "starting_structure": "a calculated one from the Alexandria database"}}, "ground_state": {"method": "r²SCAN+rVV10", "program": "dft", "energy_above_hull_meV_per_atom": 24, "magnetic_order": "none"}, "notes_on_the_results": {"notes": ["By an estimate from runs of rigid layers, the crystal would gain 8.0 meV/Å² by sliding its layers to another stacking.", "Where the edges lie is less sure than the gap, since other valleys may come close.", "In HSE06, by the DFT code, at the same positions and without spin–orbit coupling, the layer's gap is 2.34 eV, direct or nearly so. The crystal's gap in HSE06 is 1.95 eV.", "In the DFT code's r²SCAN+rVV10, the layer's gap is 1.72 eV with spin–orbit coupling and 1.98 eV without.", "The remaining notes are on the crystal's structure and ground state.", "The crystal lies 24 meV per atom above another structure of this formula, a measured one (COD 9012191) in space group P6_3/mmc."]}, "run_times": {"this_property": ["r²SCAN+rVV10 single point, 19 runs (3 atoms): from 5 s to 7 s (both of those: 196 k-points) on 4 vCPUs (AMD EPYC), summing to 1.9 min.", "r²SCAN+rVV10 relaxation in a fixed cell, 2 runs (3 atoms, 49 k-points, cell with vacuum): 6 s (2 steps) and 6 s (4 steps) on 4 vCPUs (AMD EPYC).", "r²SCAN+rVV10 single point with band energies, 4 runs (3 atoms, 49 k-points, cell with vacuum): from 6 s (bands at 6 k-points) to 13 s (bands at 67 k-points) on 4 vCPUs (AMD EPYC), summing to 38 s.", "HSE06 single point with band energies, 2 runs (3 atoms): 12 s (98 k-points, bands at 3 k-points, cell with vacuum) and 14 s (324 k-points, bands at 2 k-points) on 16 vCPUs (AMD EPYC).", "r²SCAN+rVV10+SOC single point with band energies (3 atoms, 72 k-points, bands at 11 k-points, cell with vacuum): 10 s on 4 vCPUs (AMD EPYC).", "r²SCAN+rVV10+SOC single point with band energies (3 atoms, 72 k-points, with a search for the band edges over many further k-points, cell with vacuum): 6 s on 16 vCPUs (AMD EPYC).", "Together these used 20 vCPU-minutes."]}}